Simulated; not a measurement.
{"formula": "AuSH", "space_group": "Aem2", "property": "band gap", "method": {"name": "HSE06, without phonons or spin–orbit coupling, but for the values that name the coupling", "program": "dft", "known_error": "In our tests on 150 semiconductors to which it gave 1 to 4 eV, HSE06 missed the measured gap by 0.3 eV on average, and was up to about 1 eV too narrow in ionic ones."}, "notes": ["HSE06's band edges were sought on its k-mesh, at points where the ground state's bands lie at or near their edges, and where its own levels pointed to a narrower gap. So a place that symmetry doesn't fix is usually taken from those bands, and is only rough.", "The change that spin–orbit coupling makes to the gap is from HSE06 made self-consistent with it.", "In our tests on 16 gaps under 4 eV, HSE06 with the coupling was 0.2 eV narrower than measured on average, and it can be 1 eV narrower in an ionic crystal.", "Coordinates of k are in the reciprocal axes of the conventional cell."], "values": {"band_gap_eV": 2.44, "gap_type": "indirect", "valence_top_at": "zone-boundary point k = (0.5, 0, 0)", "conduction_bottom_at": "near k = (0.05, 1, 0)", "least_direct_gap_eV": 2.59, "least_direct_gap_at": "zone-boundary point k = (0, 1, 0)", "band_gap_with_spin_orbit_eV": 2.15, "least_direct_gap_with_spin_orbit_eV": 2.29}, "structure": {"cell": {"a": 4.968, "b": 6.996, "c": 6.16}, "sites": [["Au", "4a", 0, 0, 0], ["H", "4c", 0.4011, 0.25, 0.1936], ["S", "4c", 0.3026, 0.25, 0.9875]], "relaxed_in": "r²SCAN+rVV10", "starting_structure": "a calculated one from the Open Quantum Materials Database"}, "ground_state": {"method": "r²SCAN+rVV10", "program": "dft", "energy_above_hull_meV_per_atom": 0, "band_gap_eV": 1.91, "band_gap_with_spin_orbit_eV": 1.64, "magnetic_order": "none"}, "run_times": {"this_property": ["HSE06 single point with band energies, 2 runs (6 atoms): 6 s (48 k-points, bands at 2 k-points) and 12 s (108 k-points, bands at 8 k-points) on 16 vCPUs (AMD EPYC).", "HSE06+SOC single point with band energies (6 atoms, 48 k-points, bands at 2 k-points): 83 s on 16 vCPUs (Intel Xeon).", "Together these used 27 vCPU-minutes."]}}